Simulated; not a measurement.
{"formula": "EuMo6S8", "space_group": "P-1", "property": "surface energy and work function", "of": {"face": "(0 0 1)", "termination": "half a plane of Eu, with S at 0.83 Å beneath it as cut"}, "method": {"name": "r²SCAN on a slab", "program": "dft", "known_error": "In our r²SCAN tests on four faces of Fe and Ni, work functions were 0.25 to 1.0 eV too low, and Fe's mean surface energy matched measurement; other magnets' are untested."}, "notes": ["The slab was started in the crystal's magnetic order, and no other was tried at the face.", "The surface stress is rough: in our test on one face of a metal, it went from 0.8 to 1.9 N/m with the mesh and the thickness.", "The moments are sizes, for each element's outermost atoms, however deep those lie. Each is within a sphere whose radius is about 0.4 of its atom's shortest bond, so a change in that bond at the face changes the value by that alone.", "The cut leaves half of one plane on each side, and a face that ends in a whole plane can have very different values.", "The cut breaks 9.3 Eu–S (2.81 to 3.11 Å), 4.7 Mo–S (2.61 Å) and 2.3 Mo–Mo (3.31 Å) bonds per nm², for the two new faces together.", "The slab is bare and stoichiometric. A learned potential (PET-OMat) chose its cut and starting positions, from which r²SCAN relaxed it. A reconstruction may have been missed, and no other thickness was tried.", "The remaining notes are on the crystal's structure and ground state.", "The crystal's structure is within 0.1 Å of space group R-3.", "r²SCAN puts Eu's filled 4f levels too high, which narrows the gap of a compound of divalent Eu or closes it, and its volume can be 5% too small.", "r²SCAN can choose the wrong magnetic order in a metal."], "caution": "Some of these results are doubtful; see the notes after them.", "values": {"surface_energy_J_per_m2": 0.59, "work_function_eV": 4.56, "tensile_surface_stress_averaged_over_directions_N_per_m": -1.5, "outer_atoms_move_out_from_slab_middle_A": {"Eu": -1.25}, "moment_within_spheres_of_topmost_atoms_μB": {"Eu": 6.6}, "their_moment_within_spheres_in_the_crystal_μB": {"Eu": 6.64}}, "structure": {"cell": {"a": 6.532, "b": 6.577, "c": 6.586, "alpha": 89.37, "beta": 89.4, "gamma": 88.88}, "sites": [["Eu", "1a", 0, 0, 0], ["Mo", "2i", 0.233, 0.561, 0.42], ["Mo", "2i", 0.4189, 0.23, 0.5615], ["Mo", "2i", 0.4376, 0.5815, 0.7697], ["S", "2i", 0.1262, 0.3791, 0.7446], ["S", "2i", 0.2463, 0.2412, 0.2441], ["S", "2i", 0.2561, 0.8751, 0.6224], ["S", "2i", 0.3788, 0.7423, 0.1262]], "relaxed_in": "r²SCAN", "starting_structure": "a measured one from the Crystallography Open Database", "slab": {"atoms": 60, "thickness_A": 13.2, "surface_cell": {"a": 6.53, "b": 13.15, "gamma": 88.9}}}, "ground_state": {"method": "r²SCAN", "program": "dft", "energy_above_hull_meV_per_atom": 0, "magnetic_order": "ferromagnetic", "kind_of_order_is_decided_in_this_method": false}, "notes_on_the_results": {"notes": ["Relaxing moves Eu atoms by up to 1.4 Å, so the values are of a face that has rearranged, and may no longer end as it was cut.", "Another cut of this face gives 0.67 J/m², as the mean of its two sides.", "The remaining notes are on the crystal's structure and ground state.", "The magnetic order is undecided, since the lowest states are too close to rank with confidence.", "The ground state's Fermi level lies about 0.4 eV below a gap of about 1.1 eV, with 2 holes between them for every 15 atoms."]}, "run_times": {"this_property": ["The learned potential PET-OMat, first guess at the structure, which DFT may not use (15 atoms): 10 s on 4 vCPUs (Intel Xeon).", "The learned potential PET-OMat, screening and relaxations of candidate slabs, 3 runs (at most 96 atoms): from 69 s (1 face) to 4.3 min (15 faces) on 16 vCPUs, summing to 6.7 min.", "r²SCAN relaxation in a fixed cell, 5 runs (spin-polarised, cell with vacuum): from 3.6 min (45 atoms, 24 k-points, 6 steps) to 7.5 min (60 atoms, 18 k-points, 10 steps) on 16 vCPUs (AMD EPYC), summing to 26 min.", "r²SCAN single point, 10 runs (spin-polarised): from 1.9 min (15 atoms, 810 k-points) to 13 min (30 atoms, 450 k-points) on 16 vCPUs, summing to 48 min.", "Together these used 21 vCPU-hours.", "These runs were for 5 cuts of its faces together."]}}